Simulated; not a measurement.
{"formula": "Mg2Al2S5", "space_group": "P-3m1", "property": "point defect", "of": {"defect": "N on S's site", "site": ["S", "2d", "1/3", "2/3", 0.3934]}, "method": {"name": "r²SCAN+rVV10 supercell at one k-point, searched from several starting structures in PBEsol, corrected for its size, and set against HSE06's band edges", "program": "VASP 6.6.1, with our DFT code for the band edges and the permittivity, and pydefect 0.10.1 for the correction", "known_error": "Twenty-four acceptors' levels were 0.26 eV from measured ones on average, and mostly too deep, and localised holes were up to 0.8 eV too deep; formation energies were 0.5 eV off for Schottky and Frenkel pairs, nearly all in halides, and a like calculation of neutral oxygen vacancies was 0.8 eV off."}, "notes": ["The remaining notes are on the crystal's structure and ground state.", "The gap in r²SCAN+rVV10 is typically 20 to 30% too narrow, by our tests."], "caution": "Some of these results are doubtful; see the notes after them.", "structure": {"cell": {"a": 3.683, "c": 15.205}, "sites": [["Mg", "2d", "1/3", "2/3", 0.0992], ["Al", "2d", "1/3", "2/3", 0.6692], ["S", "1a", 0, 0, 0], ["S", "2d", "1/3", "2/3", 0.3934], ["S", "2d", "1/3", "2/3", 0.811]], "relaxed_in": "r²SCAN+rVV10", "starting_structure": "a calculated one, made by putting other elements into a structure from the Materials Project or the Crystallography Open Database and relaxing it with the learned potential PET-OMat"}, "values": {"host_band_gap_eV": 2.94, "stable_charges": [0, -1], "further_charges_may_be_stable": true, "transition_levels": [{"charges": "0/-1", "above_valence_band_eV": 0.59, "below_conduction_band_eV": 2.35}], "formation_energy_with_fermi_level_at_valence_band_top_eV": {"0": 1.98, "-1": 2.56}, "formation_energy_with_fermi_level_in_mid_gap_eV": 1.09, "growth_for_these_energies": {"favours_the_defect": "most", "chemical_potentials_from_elements_at_0_K_eV": {"N": -1.03, "S": -0.61}, "in_equilibrium_with": ["the phases into which the crystal would decompose, in its place", "N₂ gas at 1000 K and 1 bar", "solid MgS from the Materials Project", "solid MgAl₂S₄ from the Materials Project", "solid AlN from the Materials Project"]}, "unpaired_electrons": {"0": 1, "-1": 0}}, "ground_state": {"method": "r²SCAN+rVV10", "program": "our DFT code", "energy_above_hull_meV_per_atom": 29, "magnetic_order": "none"}, "notes_on_the_results": {"notes": ["Charges from +1 to −1 were calculated, in a supercell of 63 atoms whose images lie 9.7 Å apart. There, at one mean-value k-point, away from Γ, VASP relaxed twelve defect structures with PBEsol, and then, with r²SCAN+rVV10, the best at each charge that the defect held. A relaxation stops, often at its first step in the second functional, once it is predicted to gain under 4 meV more in the first or 8 meV in the second, and that gain is counted. One that runs out of steps may have up to 50 meV left. The size correction (after Kumagai and Oba) uses a static permittivity of 6.6 to 9.6 by axis. Of three sites it is on the one that is lowest at a charge of −1, by 0.77 and 2.16 eV in PBEsol. Its other charges were started only there, and on another site its levels may differ.", "Aligned by the mean electrostatic potential, HSE06's valence-band top lies 0.41 eV below r²SCAN+rVV10's, and its conduction-band bottom 0.09 eV above r²SCAN+rVV10's, whose gap is 2.43 eV with the supercell's settings. Unless it is said below, a deep level stays put while those edges move, so its depth changes by that edge's shift.", "At the level (0/−1) the hole is localised on a single S (one with 1 Al and 3 Mg neighbours), though it is at the point of spreading. Its energy is taken from the orbital that it empties, in the distorted cell with that orbital filled, since r²SCAN would spread it out, and moves with the valence-band top from r²SCAN to HSE06. In our tests holes that spread this far over their neighbours came out 0.2 to 0.3 eV too deep in a cell of the usual size. It isn't known whether the defect can turn positive, since no starting structure put a second hole into the first one's distortion.", "At a charge of −1, it has 3 Al at 1.85 Å, where S had 3 Al at 2.33 Å, and lies 0.5 Å off the site. At a charge of 0 the defect has the localised hole. 39% of its orbital is on one S, with 30% in all on two more S nearby. The first S's bond to Al, of 2.20 Å, lengthens by 0.05 Å, and its 3 bonds to Mg, of 2.50 Å, lengthen by between 0.06 and 0.20 Å.", "These energies put the crystal 29 meV per atom above its competing phases of other formulas, which is within the functional's error, so it is taken as level with them, which narrows the chemical potentials' range or fixes them.", "The following capture's numbers are only for information, and aren't settled, since the carrier is loosely trapped, and in GaN such a one's emission came out 0.8 eV too low. At a charge of 0 the defect can capture an electron from the conduction-band bottom, which frees 2.35 eV. The atoms then move, by 1.9 amu^½ Å in mass-weighted distance, and give 0.57 eV to phonons, so the emission peaks at 1.78 eV. Of that relaxation, 0.20 eV is the correction for the cell's size, mostly for the ions' polarisation beyond it. The motion and its forces are only those within the cell. By the forces that set off that motion, the phonons' mean energy is 41 meV, and so the Huang–Rhys factor is 14. That makes the band 0.36 eV wide at half its height in the cold, and 0.44 eV at 300 K. The two states' parabolas cross 1.4 eV up, which is the classical barrier to capture without light. Any error in HSE06's gap passes into these energies.", "With the Fermi level at the valence-band top, the formation energy is 3.86 eV at a charge of +1. By these runs that charge is never stable, and in a larger cell the defect may not keep it.", "N₂ is taken as no richer than at 1000 K and 1 bar, and all else is at 0 K. With the Fermi level less than 0.37 eV below the conduction-band bottom its energy is below zero, so it would form until it had pushed the Fermi level back.", "Only the nearest neighbours are listed, so longer bonds may be left out. HSE06 often makes so wide a gap too narrow, by a few tenths of an eV or, in the widest, by over 2 eV, so levels may lie further from one edge or both than is given, and one just inside the true gap may be missed. The edges' error also passes into the formation energies of charged states, and of those with a shallow or localised carrier."]}, "run_times": {"this_property": ["Our DFT code, r²SCAN single point, 2 runs (9 atoms): 6 s (300 k-points) and 8 s (72 k-points) on 4 vCPUs (AMD EPYC).", "Our DFT code, r²SCAN single point with band energies, 2 runs (9 atoms, 72 k-points): 7 s (bands at 26 k-points) and 11 s (bands at 74 k-points) on 4 vCPUs (AMD EPYC).", "Our DFT code, HSE06 single point with band energies (9 atoms, 72 k-points, bands at 1 k-point): 22 s on 16 vCPUs (AMD EPYC).", "Our DFT code, r²SCAN single point with band energies (9 atoms, 144 k-points, bands at 4 k-points): 6 s on 4 vCPUs (Intel Xeon 6975P-C).", "Our DFT code, r²SCAN DFPT Γ-point phonons, permittivity and Born charges with their ground state (9 atoms, 144 k-points, further k-points of its own for the field's response): 74 s on 4 vCPUs (Intel Xeon 6975P-C).", "pydefect, finite-size charge corrections, 15 runs: 2 to 3 s each on 4 vCPUs, summing to 37 s.", "Its runs, timed or not, include those on the perfect crystal, and any on an element, but not those behind its hull of competing phases."]}}